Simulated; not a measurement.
{"formula": "Mn2Ni4GaAl", "space_group": "P4/mmm", "property": "surface energy and work function", "of": {"face": "(1 0 0)", "terminations": ["MnNi2Ga, with MnNi2Al at 1.96 Å beneath it as cut", "MnNi2Al, with MnNi2Ga at 1.96 Å beneath it as cut"]}, "method": {"name": "r²SCAN on a slab", "program": "dft", "known_error": "In our r²SCAN tests on four faces of Fe and Ni, work functions were 0.25 to 1.0 eV too low, and Fe's mean surface energy matched measurement; other magnets' are untested."}, "notes": ["The slab was started in the crystal's magnetic order, and no other was tried at the face.", "The surface stress is rough: in our test on one face of a metal, it went from 0.8 to 1.9 N/m with the mesh and the thickness.", "The moments are sizes, for each element's outermost atoms, however deep those lie. Each is within a sphere whose radius is about 0.4 of its atom's shortest bond, so a change in that bond at the face changes the value by that alone.", "The cut breaks 16.4 Mn–Ni (2.50 to 2.51 Å), 16.4 Ni–Ni (2.78 Å), 8.2 Mn–Al (2.78 Å), 8.2 Mn–Ga (2.78 Å), 8.2 Ni–Al (2.50 Å) and 8.2 Ni–Ga (2.51 Å) bonds per nm², for the two new faces together.", "The slab's two sides differ, so its energy and stress are their means, and any pair of numbers is in the order of the terminations.", "The slab is bare and stoichiometric. A learned potential (PET-OMat) chose its cut and starting positions, from which r²SCAN relaxed it, with its middle held. A reconstruction may have been missed, and no other thickness was tried.", "The remaining notes are on the crystal's structure and ground state.", "r²SCAN can give a metal moments that are too large, or that the real one lacks, and can choose the wrong order."], "structure": {"cell": {"a": 3.927, "c": 6.223}, "sites": [["Mn", "1a", 0, 0, 0], ["Mn", "1d", 0.5, 0.5, 0.5], ["Ni", "4i", 0, 0.5, 0.2485], ["Ga", "1b", 0, 0, 0.5], ["Al", "1c", 0.5, 0.5, 0]], "relaxed_in": "r²SCAN", "starting_structure": "a calculated one from the Open Quantum Materials Database", "slab": {"atoms": 24, "thickness_A": 11.8, "surface_cell": {"a": 3.93, "b": 6.22, "gamma": 90.0}}}, "values": {"mean_surface_energy_J_per_m2": 1.97, "work_function_eV": [4.6, 4.62], "mean_tensile_surface_stress_averaged_over_directions_N_per_m": 2.9, "outer_atoms_move_out_from_slab_middle_A": [{"Mn": 0.1, "Ni": -0.13, "Ga": 0.1}, {"Mn": 0.12, "Ni": -0.13, "Al": 0.06}], "moment_within_spheres_of_topmost_atoms_μB": [{"Mn": 4.02, "Ni": 0.38}, {"Mn": 4.06, "Ni": 0.36}], "their_moment_within_spheres_in_the_crystal_μB": [{"Mn": 3.59, "Ni": 0.63}, {"Mn": 3.67, "Ni": 0.63}]}, "ground_state": {"method": "r²SCAN", "program": "dft", "energy_above_hull_meV_per_atom": 0, "magnetic_order": "ferromagnetic"}, "run_times": {"this_property": ["The learned potential PET-OMat, first guess at the structure, which DFT may not use (8 atoms): 10 s on 4 vCPUs (AMD EPYC).", "The learned potential PET-OMat, screening and relaxations of candidate slabs, 3 runs (at most 96 atoms): from 19 s (1 face) to 2.9 min (13 faces) on 16 vCPUs, summing to 3.6 min.", "r²SCAN relaxation in a fixed cell, 4 runs (spin-polarised, cell with vacuum): from 34 s (16 atoms, 100 k-points, 4 steps) to 97 s (48 atoms, 35 k-points, 4 steps) on 16 vCPUs, summing to 4.1 min.", "r²SCAN single point, 8 runs (spin-polarised): from 12 s (8 atoms, 2,156 k-points) to 2.0 min (48 atoms, 70 k-points, cell with vacuum) on 16 vCPUs (AMD EPYC), summing to 7.0 min.", "Together these used 3.9 vCPU-hours.", "These runs were for 4 cuts of its faces together."]}}